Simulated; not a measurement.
{"material": "amorphous B₀.₇Al₀.₃O₁.₅ on 4H-SiC", "family": "amorphous insulators on GaN and silicon carbide", "design": {"channel": "4H-SiC", "host": "B", "guest": "Al", "share": 0.3, "nitrogen": 0}, "what": "one cell of amorphous B₀.₇Al₀.₃O₁.₅", "formula": "Al15B35O75", "method": "Quenched from the melt with the learned potential PET-MAD, which also gave the vibrations, and relaxed with its cell in r²SCAN (our DFT code). The gap with vibrations is from one snapshot, so its difference from the gap at rest is noisy. A gap is at Γ. It passes over one filled level for every 20 anions, and up to as many empty ones that are spread over fewer than ten atoms. The optical permittivity is from r²SCAN in VASP.", "check_against_measurements": {"summary": "Barriers for holes were compared with 18 photoemission values from three groups, mostly of simple oxides on GaN. A change of insulator within one group's values was 0.63 eV off, against 1.03 eV for predicting no change, but among the metal oxides alone it was hardly better than predicting no change. Barriers for electrons failed the same check (1.6 eV off, no better than no change), and oxynitrides, the interface's own dipole and the other properties are unchecked.", "properties": {"barrier for holes": {"bar": "missed, with an error in a change of 0.63 eV, where 0.5 was allowed and predicting no change gives 1.03", "least_change_taken_as_resolved": "0.65 eV"}}, "failed": {"barrier for electrons": "an error in a change of 1.63 eV, against a bar of 0.50 and 1.60 for predicting no change"}}, "known_limit": "Against 12 measured cases on GaN and SiC, ten of this method's conduction edges were within about 0.8 eV, as often high as low. MgO's was about 3 eV too low, and that of an oxide of Al and Ti 1.5 eV too high. So a change in the barrier for electrons between insulators was no better than predicting none.", "caveats": ["By our own rule, a cell is partly crystallised if its cations' strongest Bragg peak is over half a perfect crystal's. Glassy ones have 0.15 to 0.4 of it, and some lie between.", "The hybrid's gaps of these glasses can miss those of real films by about 2 eV either way. Silica's is 9.9 eV against a measured 8.9 (Afanas'ev and Stesmans, 2000), and MgO's barriers on GaN are 2.3 eV for holes and 0.1 for electrons, against a measured 1.2 and 2.8 (Supardan and colleagues, 2019)."], "quench_ps": 14.1, "partly_crystallised": false, "density_g_cm3": 2.023, "optical_permittivity_zz": 2.149, "gap_ev": {"r2scan": 5.704, "hse06": 6.866, "dielectric_dependent_pbe0": 9.84, "dielectric_dependent_pbe0_with_vibrations": 9.41}, "cations": {"Al": {"anions_around": 4.2, "median_bond_angstrom": 1.766}, "B": {"anions_around": 3.114, "median_bond_angstrom": 1.376}}, "largest_force_left_ev_angstrom": 0.032, "structure_from_learned_potential": {"lattice_angstrom": [[11.79, 0.0, 0.0], [0.0, 11.79, 0.0], [0.0, 0.0, 11.79]], "sites_fractional": [["O", 0.3211, 0.5091, 0.1316], ["O", 0.8607, 0.9488, 0.3737], ["B", 0.6682, 0.1278, 0.5945], ["O", 0.5043, 0.4251, 0.844], ["B", 0.0951, 0.7571, 0.3437], ["O", 0.1063, 0.2548, 0.4169], ["O", 0.3696, 0.165, 0.4953], ["Al", 0.4693, 0.2599, 0.5385], ["Al", 0.0782, 0.1421, 0.502], ["O", 0.1464, 0.6929, 0.7892], ["O", 0.9794, 0.025, 0.1716], ["O", 0.4228, 0.8957, 0.0952], ["B", 0.4872, 0.9958, 0.0832], ["Al", 0.6682, 0.3364, 0.4613], ["O", 0.9059, 0.1884, 0.057], ["Al", 0.4859, 0.9562, 0.6145], ["O", 0.3631, 0.6146, 0.9691], ["B", 0.1146, 0.601, 0.3859], ["O", 0.8826, 0.8058, 0.155], ["Al", 0.9678, 0.3274, 0.0869], ["O", 0.9003, 0.6686, 0.2961], ["O", 0.2999, 0.4134, 0.5086], ["O", 0.7843, 0.0441, 0.1463], ["B", 0.0624, 0.8915, 0.0012], ["O", 0.4887, 0.8533, 0.7174], ["O", 0.9873, 0.6602, 0.6832], ["Al", 0.2355, 0.4349, 0.6462], ["O", 0.6855, 0.3615, 0.781], ["O", 0.7763, 0.1522, 0.6195], ["O", 0.4293, 0.0946, 0.0725], ["O", 0.8569, 0.4604, 0.7785], ["Al", 0.8456, 0.146, 0.9181], ["B", 0.6164, 0.394, 0.8653], ["O", 0.8993, 0.0562, 0.7998], ["O", 0.0606, 0.8552, 0.3093], ["O", 0.1064, 0.4928, 0.4016], ["Al", 0.9292, 0.9064, 0.2533], ["B", 0.1812, 0.2182, 0.0854], ["O", 0.6857, 0.4082, 0.1661], ["O", 0.1555, 0.1182, 0.767], ["B", 0.494, 0.804, 0.4343], ["O", 0.3436, 0.0584, 0.8969], ["B", 0.0939, 0.0323, 0.1352], ["B", 0.7555, 0.541, 0.5401], ["O", 0.6009, 0.9899, 0.0943], ["O", 0.0589, 0.5013, 0.7827], ["B", 0.3453, 0.1174, 0.9935], ["O", 0.9089, 0.8479, 0.5413], ["B", 0.9438, 0.9545, 0.8439], ["O", 0.1518, 0.1269, 0.1555], ["B", 0.5934, 0.6467, 0.1257], ["O", 0.0256, 0.2011, 0.6396], ["B", 0.2362, 0.7694, 0.7763], ["B", 0.4607, 0.7527, 0.7543], ["O", 0.5869, 0.7492, 0.4842], ["O", 0.8969, 0.6091, 0.1044], ["O", 0.8839, 0.1702, 0.2646], ["O", 0.721, 0.0818, 0.9588], ["O", 0.6779, 0.6078, 0.5886], ["O", 0.8489, 0.6044, 0.4801], ["O", 0.1973, 0.0625, 0.5312], ["B", 0.892, 0.697, 0.1788], ["B", 0.8413, 0.5948, 0.3595], ["O", 0.9351, 0.8562, 0.7909], ["O", 0.4571, 0.9008, 0.4791], ["O", 0.768, 0.5193, 0.3158], ["B", 0.8028, 0.3602, 0.8007], ["B", 0.7646, 0.4216, 0.2506], ["O", 0.3857, 0.557, 0.3182], ["O", 0.933, 0.4425, 0.0013], ["O", 0.8566, 0.2693, 0.8403], ["B", 0.9212, 0.5556, 0.0065], ["B", 0.8446, 0.2721, 0.2787], ["O", 0.9922, 0.973, 0.9481], ["Al", 0.9081, 0.108, 0.6572], ["B", 0.5787, 0.6484, 0.5387], ["B", 0.9515, 0.5113, 0.8176], ["O", 0.0648, 0.6952, 0.4501], ["O", 0.6497, 0.5746, 0.0552], ["O", 0.1334, 0.9378, 0.0824], ["O", 0.7548, 0.4293, 0.5327], ["B", 0.4506, 0.6596, 0.2733], ["O", 0.4813, 0.587, 0.539], ["O", 0.9584, 0.042, 0.5256], ["Al", 0.1918, 0.3691, 0.3998], ["B", 0.3528, 0.6066, 0.0797], ["O", 0.4438, 0.7549, 0.3403], ["B", 0.3265, 0.4804, 0.2425], ["B", 0.4399, 0.3928, 0.7496], ["O", 0.3407, 0.7144, 0.763], ["O", 0.5551, 0.6156, 0.2304], ["O", 0.357, 0.0357, 0.6498], ["B", 0.8845, 0.1098, 0.1563], ["O", 0.1118, 0.3097, 0.0862], ["O", 0.1907, 0.3036, 0.6895], ["O", 0.2727, 0.2082, 0.0161], ["O", 0.2859, 0.3857, 0.2859], ["O", 0.7492, 0.314, 0.3348], ["O", 0.9317, 0.6077, 0.8979], ["O", 0.1562, 0.6674, 0.2966], ["O", 0.6531, 0.3915, 0.9747], ["B", 0.1275, 0.2103, 0.7061], ["Al", 0.4057, 0.5843, 0.8331], ["Al", 0.2677, 0.0229, 0.7774], ["O", 0.5644, 0.7512, 0.0825], ["B", 0.6618, 0.4597, 0.0668], ["O", 0.6053, 0.04, 0.6256], ["O", 0.0616, 0.7835, 0.972], ["O", 0.46, 0.312, 0.6764], ["O", 0.5234, 0.664, 0.7905], ["O", 0.8817, 0.3665, 0.216], ["O", 0.3838, 0.7, 0.1527], ["O", 0.2224, 0.8807, 0.7807], ["Al", 0.9491, 0.7105, 0.5502], ["Al", 0.0073, 0.737, 0.8402], ["O", 0.6151, 0.2117, 0.5251], ["O", 0.1665, 0.5621, 0.6262], ["Al", 0.4205, 0.4863, 0.4532], ["B", 0.3052, 0.0892, 0.5531], ["B", 0.7012, 0.0412, 0.064], ["B", 0.4589, 0.79, 0.1068], ["B", 0.9077, 0.9422, 0.4768], ["B", 0.0944, 0.5965, 0.7093], ["O", 0.5206, 0.3742, 0.4452], ["O", 0.3497, 0.4701, 0.7446]]}, "structure_after_r2scan": {"lattice_angstrom": [[11.768, -0.484, 0.092], [-0.484, 11.604, -0.224], [0.092, -0.224, 11.944]], "sites_fractional": [["O", 0.3304, 0.4898, 0.1272], ["O", 0.8687, 0.9211, 0.3782], ["B", 0.6582, 0.1452, 0.591], ["O", 0.5138, 0.4408, 0.8297], ["B", 0.1244, 0.7751, 0.3475], ["O", 0.0876, 0.2655, 0.4337], ["O", 0.362, 0.1546, 0.4939], ["Al", 0.4725, 0.251, 0.5273], ["Al", 0.0621, 0.1503, 0.5154], ["O", 0.1387, 0.6674, 0.8042], ["O", 0.9799, 0.0281, 0.1895], ["O", 0.4197, 0.8821, 0.0929], ["B", 0.475, 0.9947, 0.0921], ["Al", 0.6616, 0.3427, 0.4359], ["O", 0.9078, 0.1721, 0.0672], ["Al", 0.463, 0.9669, 0.6178], ["O", 0.3872, 0.6015, 0.972], ["B", 0.1391, 0.6182, 0.3826], ["O", 0.9143, 0.7977, 0.1561], ["Al", 0.9747, 0.3186, 0.0779], ["O", 0.9453, 0.6609, 0.287], ["O", 0.298, 0.4115, 0.5034], ["O", 0.7808, 0.0234, 0.1568], ["B", 0.0302, 0.9108, 0.9816], ["O", 0.4657, 0.8692, 0.7209], ["O", 0.9972, 0.6551, 0.6751], ["Al", 0.2412, 0.4249, 0.6438], ["O", 0.6668, 0.321, 0.8597], ["O", 0.7648, 0.1725, 0.6257], ["O", 0.4143, 0.0853, 0.0722], ["O", 0.8294, 0.4271, 0.7982], ["Al", 0.846, 0.1069, 0.9305], ["B", 0.6097, 0.4138, 0.8879], ["O", 0.86, 0.0277, 0.7813], ["O", 0.0882, 0.8705, 0.314], ["O", 0.1229, 0.5078, 0.3938], ["Al", 0.9524, 0.8982, 0.2636], ["B", 0.1866, 0.2266, 0.0778], ["O", 0.7183, 0.4212, 0.1319], ["O", 0.1418, 0.1073, 0.7772], ["B", 0.4795, 0.8099, 0.442], ["O", 0.334, 0.0477, 0.8938], ["B", 0.0837, 0.0529, 0.1312], ["B", 0.7617, 0.5596, 0.5167], ["O", 0.5844, 0.0092, 0.1259], ["O", 0.0278, 0.4778, 0.7589], ["B", 0.3387, 0.109, 0.9906], ["O", 0.9301, 0.849, 0.5487], ["B", 0.9025, 0.9323, 0.8257], ["O", 0.1493, 0.1478, 0.1604], ["B", 0.6218, 0.6777, 0.1605], ["O", 0.018, 0.1979, 0.6596], ["B", 0.2277, 0.7532, 0.7866], ["B", 0.4505, 0.7643, 0.7571], ["O", 0.5751, 0.7728, 0.4926], ["O", 0.9544, 0.6042, 0.0961], ["O", 0.8712, 0.1695, 0.2727], ["O", 0.7133, 0.0515, 0.9747], ["O", 0.6994, 0.6448, 0.5531], ["O", 0.8725, 0.6066, 0.4661], ["O", 0.1751, 0.0684, 0.5343], ["B", 0.9347, 0.6897, 0.1722], ["B", 0.8712, 0.5945, 0.3473], ["O", 0.9069, 0.8276, 0.7828], ["O", 0.4336, 0.9028, 0.4858], ["O", 0.7882, 0.5234, 0.3003], ["B", 0.7839, 0.3241, 0.8404], ["B", 0.7818, 0.426, 0.229], ["O", 0.3896, 0.5444, 0.3138], ["O", 0.9414, 0.4288, 0.9928], ["O", 0.8474, 0.2371, 0.8604], ["B", 0.943, 0.5441, 0.9984], ["B", 0.8397, 0.2734, 0.2698], ["O", 0.941, 0.9714, 0.9351], ["Al", 0.885, 0.1125, 0.6629], ["B", 0.5881, 0.6645, 0.5251], ["B", 0.9304, 0.4879, 0.8144], ["O", 0.0932, 0.7116, 0.4523], ["O", 0.7083, 0.6241, 0.1089], ["O", 0.1073, 0.9781, 0.0464], ["O", 0.7386, 0.4467, 0.5143], ["B", 0.4536, 0.6567, 0.2795], ["O", 0.5016, 0.5807, 0.5243], ["O", 0.9336, 0.0502, 0.5282], ["Al", 0.1844, 0.3747, 0.3998], ["B", 0.3705, 0.5897, 0.0798], ["O", 0.4341, 0.751, 0.3483], ["B", 0.3262, 0.465, 0.2374], ["B", 0.452, 0.3979, 0.7349], ["O", 0.3354, 0.7106, 0.784], ["O", 0.5674, 0.6301, 0.2512], ["O", 0.3315, 0.0356, 0.6494], ["B", 0.8792, 0.0987, 0.169], ["O", 0.1196, 0.3143, 0.0654], ["O", 0.1995, 0.291, 0.6955], ["O", 0.2767, 0.2054, 0.0106], ["O", 0.2715, 0.3723, 0.2791], ["O", 0.7393, 0.32, 0.308], ["O", 0.9292, 0.5917, 0.8919], ["O", 0.185, 0.6884, 0.2982], ["O", 0.6335, 0.4919, 0.9733], ["B", 0.1237, 0.2006, 0.7185], ["Al", 0.419, 0.5838, 0.8319], ["Al", 0.2503, 0.0126, 0.779], ["O", 0.5825, 0.7735, 0.1143], ["B", 0.6881, 0.5105, 0.0725], ["O", 0.5802, 0.0654, 0.6272], ["O", 0.0439, 0.8033, 0.9513], ["O", 0.4741, 0.3166, 0.661], ["O", 0.5231, 0.6837, 0.7777], ["O", 0.8928, 0.364, 0.2081], ["O", 0.4003, 0.6856, 0.1571], ["O", 0.2066, 0.8628, 0.774], ["Al", 0.9721, 0.7136, 0.5474], ["Al", 0.999, 0.7276, 0.8274], ["O", 0.6189, 0.2157, 0.5062], ["O", 0.1695, 0.5468, 0.6333], ["Al", 0.425, 0.4781, 0.4451], ["B", 0.2866, 0.0877, 0.555], ["B", 0.6926, 0.0281, 0.0828], ["B", 0.4695, 0.7878, 0.1183], ["B", 0.909, 0.9355, 0.4826], ["B", 0.0878, 0.5776, 0.7081], ["O", 0.5131, 0.3629, 0.4266], ["O", 0.3623, 0.4698, 0.7318]]}, "run_times": ["r²SCAN and HSE06 on the channel's crystal in our DFT code (8 atoms): 8 s on 16 vCPUs (Intel Xeon).", "melt, quench and vibrations of the glass with PET-MAD, 6 runs (125 atoms): 2,327 to 3,425 s each on 4 vCPUs (AMD EPYC).", "r²SCAN relaxation of the glass in our DFT code, 6 runs (125 atoms): 206 to 721 s each on 16 vCPUs (AMD EPYC, Intel Xeon).", "levels of the glass in our DFT code, once with HSE06 and twice with dielectric-dependent PBE0, 6 runs (125 atoms): 221 to 334 s each on 16 vCPUs (AMD EPYC).", "melt and quench of the insulator on the channel with PET-MAD, 10 runs (305 atoms): 788 to 6,338 s each on 16 vCPUs (AMD EPYC, Intel Xeon).", "r²SCAN relaxation of the stack in our DFT code, 10 runs (401 atoms): 216 to 737 s each on 16 vCPUs (AMD EPYC, Intel Xeon)."]}